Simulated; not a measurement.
{"formula": "SrPdGe2", "space_group": "R-3m", "property": "optical response and colour of a metal", "method": {"name": "r²SCAN", "program": "dft", "known_error": "In our tests on 21 metals, its reflectance near 633 nm missed the measured one by 4 percentage points in the median, but by 19 to 28 in copper, TiN and AuAl₂, and in an earlier test by 38 in VN."}, "notes": ["The spectrum is that of independent particles, without local fields or spin–orbit coupling. The free electrons' damping isn't calculated, but taken as 0.1 eV. The transitions between bands are smeared by 0.1 eV, and their lifetimes, which would smooth peaks and dips, are left out.", "A reflectance is a flat surface's at normal incidence, and the colour is that of its mirror reflection in daylight. They and ε are means over polarisations. The film is free-standing and has that mean ε, and the sunlight is AM1.5G. The sphere is far smaller than the wavelength, and a value for a range is a mean over photon energy. The dip is the lowest clear local minimum from 390 to 750 nm, and its place is only rough.", "The lowest plasmon is taken as the first energy at which ε₁ rises through zero with an ε₂ under 2, or under 5 if that zero is sharp. The strongest peak of energy loss can lie far higher. Over 8 eV ε₁ often grazes zero, so the plasmon can be many eV wide, and another zero could have counted. Its energy hasn't been tested against measurement."], "caution": "The crystal's structure or ground state is in some doubt; see the notes after the results.", "values": {"unscreened_plasma_energy_of_free_electrons_eV": 4.41, "least_unscreened_plasma_energy_over_polarisations_eV": 3.31, "polarisation_of_plasmon_and_onset": "across c", "lowest_plasmon_eV": 13.55, "interband_onset_eV": null, "reflectance_percent": {"450 nm": 41, "550 nm": 44, "633 nm": 48, "650 nm": 49}, "permittivity_at_633_nm": {"ε1": -1.1, "ε2": 15}, "dip_in_reflectance": {"wavelength_nm": 410, "reflectance_percent": 38}, "interband_ε2": {"0.5 eV": 18, "0.75 eV": 13, "1 eV": 17, "1.25 eV": 20, "1.5 eV": 17, "2 eV": 14, "3 eV": 8.9, "5 eV": 5.9}, "plasmonic_quality_−ε1/ε2_at_633_nm": 0.07, "colour_CIELAB": {"L*": 73, "a*": 1, "b*": 4, "C*": 4}, "sunlight_absorbed_by_an_opaque_piece_percent": 50, "daylight_through_a_10_nm_film_percent": 35, "width_of_hyperbolic_range_eV": 0.0, "absorption_of_a_small_sphere_in_water_um2_per_um3": {"400 to 700 nm": 19, "700 to 1350 nm": 7.3}, "mean_interband_ε2_from_800_to_2500_nm": 17}, "structure": {"cell": {"a": 4.26, "c": 16.8}, "sites": [["Sr", "3a", 0, 0, 0], ["Pd", "3b", 0, 0, 0.5], ["Ge", "6c", 0, 0, 0.212]], "relaxed_in": "r²SCAN", "starting_structure": "a calculated one from the Alexandria database"}, "ground_state": {"method": "r²SCAN", "program": "dft", "energy_above_hull_meV_per_atom": 33, "magnetic_order": "none"}, "notes_on_the_results": {"notes": ["The free electrons' plasma energy is 4.41 eV (4.9 across c and 3.3 along c). The plasmon is given for light polarised across c, where the crystal conducts best. That polarisation's ε₁ first rises through zero at 3.01 eV, but with an ε₂ of 9.6 that is too damped to count as a plasmon. The lowest zero that is sharp, or has little loss, is the plasmon at 13.55 eV.", "Up to 8 eV, the mean ε₂ of the transitions between bands has local peaks of 21 at 1.2 eV and 7.1 at 6.1 eV. For light polarised across c, the ε₂ of the transitions between bands is already over 1 at 0.3 eV, the lowest energy that is looked at, so no onset is given. A clear window, in which it stays under 1 just above the plasmon, is looked for only where the plasmon lies under 5 eV.", "At 633 nm, by axis, ε is −3.1 + 18i across c and 3.0 + 8.2i along c. Depending on the polarisation, it reflects 56% across c and 34% along c, a contrast of 22 points.", "The absorption of a small sphere of it in water has no strong, clear peak between 0.5 and 5 eV, but rises to 73 μm² per μm³ by 5 eV. The sphere's plasmon needs ε₁ near −3.5 and a small ε₂.", "From 0.78 eV to 3.01 eV, ε₁ is negative for one polarisation and positive for another, and that is the widest of several such stretches. But to count as hyperbolic it has to be larger in size than ε₂ in both, and no such range is 0.05 eV wide. Within that stretch it comes nearest at 0.87 eV, where ε is −10 + 22i across c and 4.4 + 9.1i along c.", "The remaining notes are on the crystal's structure and ground state.", "Another structure of this formula, one built by analogy with a form of SrNiGe₂, in space group Cmcm, lies 14 meV per atom below the crystal."]}, "run_times": {"this_property": ["r²SCAN single point with independent-particle optics (4 atoms, 700 k-points, 175-point k-mesh for the optics, 65 bands, k·p interpolation between the k-points): 44 s on 4 vCPUs (Intel Xeon)."]}}